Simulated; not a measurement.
{"formula": "Na3Pa2ZrTe6", "space_group": "C2/m", "property": "electric field gradients and quadrupole couplings", "method": {"name": "r²SCAN+rVV10", "program": "dft", "known_error": "In our tests on 74 crystals, none a known magnet or with a U, 83 quadrupole couplings lay typically 10% from the measured ones, but small ones can be far off, and in four salts with nearly degenerate d orbitals Fe's Mössbauer splittings were mostly 1.6 to 3 times too large."}, "notes": ["The gradients are for atoms at rest. Vzz is the tensor's principal value of largest size. A coupling is the size of eQVzz/h, for the isotope's tabulated quadrupole moment Q (Stone, IAEA, INDC(NDS)-0833, 2021). A site's number counts its element's sites in the structure's order.", "Spin–orbit coupling is left out, which can move the gradients at and beside Pa and Te. In our tests it moved some heavy elements' by next to nothing, and Bi's in Bi₂Se₃ by over half.", "The gradients are those of the magnetic state, whose order, uneven filling of the orbitals or slight distortion can give a site a gradient or an asymmetry that the structure's symmetry forbids. Where it makes a site's atoms differ, the largest is given. An NQR line leaves out the hyperfine field of that order, which would split it.", "The remaining notes are on the crystal's structure and ground state.", "Few compounds of Pa have been made, so a missing competing phase is likelier than usual.", "A partly filled 5f shell has several states in r²SCAN, and a calculation can end in one that is up to 0.1 eV per atom above the lowest, with another gap and another ranking of the magnetic orders. In our tests, r²SCAN's volumes for metals with moments on uranium, plutonium or americium ran from 6% too small to 15% too large.", "The ground state's moments on protactinium are the spins alone, without the orbital moments that spin–orbit coupling brings. The real moments on protactinium, and their order, may be quite different, and in many such metals they vanish.", "DFT can miss strong correlation in the 5f bands of protactinium, so the real states at the Fermi level may be quite different.", "r²SCAN+rVV10 can give a metal moments that are too large, or that the real one lacks, and can choose the wrong order."], "caution": "Some of these results are doubtful; see the notes after them.", "structure": {"cell": {"a": 7.413, "b": 12.702, "c": 8.067, "beta": 107.54}, "sites": [["Na", "2a", 0, 0, 0], ["Na", "4g", 0, 0.328, 0], ["Pa", "4h", 0, 0.1624, 0.5], ["Zr", "2d", 0, 0.5, 0.5], ["Te", "4i", 0.2621, 0, 0.7433], ["Te", "8j", 0.2389, 0.3381, 0.737]], "relaxed_in": "r²SCAN+rVV10", "starting_structure": "a calculated one from the Alexandria database"}, "values": {"sites": {"Na1": {"Vzz_1e21_V_per_m2": 0.23, "asymmetry": 0.77, "Vzz_axis": "towards a neighbouring Te", "isotope": "23Na", "quadrupole_coupling_size_MHz": 0.572, "highest_NQR_line_MHz": 0.313}, "Na2": {"Vzz_1e21_V_per_m2": -0.14, "asymmetry": 0.3, "Vzz_axis": "at 27° to its shortest bond (to Te)", "isotope": "23Na", "quadrupole_coupling_size_MHz": 0.354, "highest_NQR_line_MHz": 0.18}, "Pa": {"Vzz_1e21_V_per_m2": null}, "Zr": {"Vzz_1e21_V_per_m2": -2.43, "asymmetry": 0.27, "isotope": "91Zr", "quadrupole_coupling_size_MHz": 10.3, "highest_NQR_line_MHz": 3.05}, "Te1": {"Vzz_1e21_V_per_m2": 8.96, "asymmetry": 0.03}, "Te2": {"Vzz_1e21_V_per_m2": 6.95, "asymmetry": 0.08}}}, "ground_state": {"method": "r²SCAN+rVV10", "program": "dft", "energy_above_hull_meV_per_atom": 38, "magnetic_order": "antiferromagnetic", "kind_of_order_is_decided_in_this_method": false}, "notes_on_the_results": {"notes": ["In 10²¹ V/m², Vzz comes out as −5.36 (asymmetry 0.39) at Pa. That isn't given as a value, since the f shell may be partly filled, and this calculation can't be relied on for which of its orbitals are filled.", "At Zr, Te1 and Te2, a coarser mesh of k-points may change the gradient by up to a quarter, or by 0.04 × 10²¹ V/m² where it is small.", "The remaining notes are on the crystal's structure and ground state.", "The magnetic order is undecided, since the lowest states are too close to rank with confidence."]}, "run_times": {"this_property": ["r²SCAN+rVV10 single point with electric field gradients, 2 runs (24 atoms, spin-polarised): 5.4 min (288 k-points) and 5.6 min (147 k-points) on 16 vCPUs (Intel Xeon)."]}}